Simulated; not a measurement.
{"compound": "W(C5Me5)(CH2SiMe3)O2", "formula": "C14H26O2SiW", "g_per_mol": 438.3, "ligands_with_charges_guessed_from_their_bond_lengths": {"C5Me5": "Cc1c(C)c(C)[c-](C)c1C, bound by 5 C", "CH2SiMe3": "C[Si](C)(C)[CH2-], bound by 1 C", "O": "[O-2], bound by 1 O"}, "crystal": "The start is a measured structure (at 294 K, Legzdins et al., 1996, doi:10.1107/S0108270196001217; COD 2004990). As it's used here, it's in Pnma and is made of molecules, with 4 C14H26O2SiW in a primitive cell.", "method": "Plane-wave PAW DFT in VASP 6.6.1, at 520 eV, without spin–orbit coupling. rev-vdW-DF2 relaxed the crystal, with its cell and in its starting symmetry unless a mode at Γ proved clearly unstable, and the free molecule. r²SCAN-D4, r²SCAN+rVV10 and, in all but the dearest crystals, PBE0-D4 are single points on those structures. The compound is taken to stay this crystal and to evaporate whole: melting, other crystal forms, the loss of a ligand and decomposition weren't calculated, so a value doesn't show that it can be sublimed. Each molecule is in a cube that keeps it over 9 Å from its images, with a dipole correction. The crystal's k-mesh is 2×2×1 for its energies, in a primitive cell of 9.3×11.9×14.4 Å, and repeats over at least 10.5 Å for its relaxation. PBE0's exact exchange is cut off at 7 Å in both phases. No larger or smaller molecule was tried in the vapour. Its vibrations weren't calculated, so it has no vapour pressure, and the crystal's stability is untested.", "known_errors": ["In a check against measurements, rev-vdW-DF2 met our marks for enthalpies and temperatures, but missed our mark for changes between like compounds. They're mostly halides, carbonyls, cyclopentadienyls and β-diketonates, with no amide or alkoxide. Some vibrations, single points and gases' shapes were redone after its first scores.", "On 69 measured crystals the enthalpy's mean error was 13% in rev-vdW-DF2, 13% in r²SCAN-D4, 19% in r²SCAN+rVV10 and 11% in PBE0-D4, with biases of +8%, +3%, +17% and +3%. Part of that is the measurements', as two of one compound differ by 13% on average, in the 39 that have several. In rev-vdW-DF2 the change between 92 like pairs was off by 14 kJ/mol (81% of its mean size), with the right sign in 40 of the 53 changes of 10 kJ/mol or more.", "On 29, the kelvins at which a measured pressure is reached were off by 8%, 12%, 8% and 12%, in that order of methods, and the pressures by a mean 1.0, 1.6, 1.0 and 1.7 powers of ten. For the 16 metal-organics, hypothetical packings included, log10 of the calculated pressure over the measured one averaged +1.2, +1.9, +0.1 and +2.4, and 9 M(acac)3's entropies of sublimation were 12 to 20% too high, which r²SCAN+rVV10's high enthalpies offset.", "Hypothetical packings were off by 24% in 25 enthalpies and 15% in 6 temperatures, in rev-vdW-DF2. The worst temperature, ZrBr4's, was off by -44%.", "A second DFT program, our DFT code, repeated 44 early crystals' static energies on the same structures. It differed by a mean 1.5% in r²SCAN+rVV10, but was always lower in rev-vdW-DF2: by 4 to 7% for compounds with carbon, and by up to 18% for halides.", "In small crystals, 680 eV (six tested) or finer grids (five) moved the static energies by 0.6% at most. Another 3 Å on the least vacuum and the mesh's least repeat (eleven) moved them by up to 0.3%, or 2% in SbI3. A larger cell for the vibrations moved six crystals' entropies by up to 1.6%, and their lowest optical modes by up to 7%, but in 39 whose first cell had forces of over 0.04 eV/Å it moved the entropy by up to 6%, and in 17 of those a low mode by 10 to 58%. ", "For a random 30 early molecules of over 35 atoms, a longer search of the gas's shapes, from another seed, gained at most 0.6 kJ/mol (0.3% of the static energy). "], "spin": {"net_unpaired_electrons": "0", "about": "No other spin of the crystal's own molecule was calculated."}, "sublimation": [{"change": "W(C5Me5)(CH2SiMe3)O2, crystal → W(C5Me5)(CH2SiMe3)O2, gas", "static_energy_kJ_per_mol": {"rev-vdW-DF2": 129.3, "r²SCAN-D4": 115.6, "r²SCAN+rVV10": 132.0, "PBE0-D4": 115.0, "range": "17.0 kJ/mol, 14% of their mean size"}, "enthalpy_at_298_K_kJ_per_mol_guessed_as_2RT_less": {"rev-vdW-DF2": 124.3, "r²SCAN-D4": 110.7, "r²SCAN+rVV10": 127.0, "PBE0-D4": 110.0, "range": "17.0 kJ/mol, 14% of their mean size"}}], "parts_of_the_first_static_energy_kJ_per_mol": {"parting_the_rigid_molecules_in_rev-vdW-DF2": 139.0, "their_relaxing_in_the_gas_in_rev-vdW-DF2": -9.7, "the_D4_term_of_r²SCAN-D4": 71.3, "the_D4_term_of_PBE0-D4": 117.3}, "in_rev-vdW-DF2": {"mean_bonds_Å": {"measured": {"W–O": 1.717, "W–C": 2.375}, "relaxed_crystal": {"W–O": 1.755, "W–C": 2.389}, "gas": {"W–O": 1.748, "W–C": 2.399}}, "crystal": {"density_g_per_cm3": 1.822, "short_contacts_between_molecules_Å": {"H···H": 2.07, "C···H": 2.64, "O···H": 2.53, "W···C": 4.0}, "space_group": "Pnma", "hall_symbol": "-P 2ac 2n", "cell_Å_and_degrees": [9.302, 11.942, 14.386, 90.0, 90.0, 90.0], "fractional_sites": "W 0.1434 0.2500 0.9063; Si 0.3224 0.2500 0.1145; O 0.2474 0.1304 0.8841; C 0.0498 0.2500 0.6851; C 0.9583 0.0346 0.7991; C 0.8254 0.1178 0.9949; C 0.2906 0.2500 0.2444; C 0.4265 0.1201 0.0844; C 0.9852 0.2500 0.7808; C 0.9434 0.1522 0.8331; C 0.8871 0.1893 0.9195; C 0.1405 0.2500 0.0547; H 0.1682 0.2500 0.6865; H 0.0139 0.1755 0.6466; H 0.8980 0.0248 0.7336; H 0.9151 0.9749 0.8501; H 0.0717 0.0126 0.7860; H 0.8426 0.1543 0.0642; H 0.7080 0.1094 0.9860; H 0.8701 0.0325 0.9953; H 0.3949 0.2500 0.2812; H 0.2303 0.1752 0.2669; H 0.3721 0.0448 0.1116; H 0.4377 0.1094 0.0087; H 0.5347 0.1228 0.1157; H 0.0798 0.1761 0.0791"}, "gas": {"W(C5Me5)(CH2SiMe3)O2": {"search": "The learned potential OrbMol-v2 relaxed 32 shaken starts, with any groups turned, and no other isomer tried. DFT relaxed the shape that it has in the crystal's start, and the potential's lowest. The second ended lower, by 1.9 kJ/mol. One ring was then turned halfway to its next atom and it was relaxed again, which gained under 0.3 kJ/mol, if anything.", "ligand_atoms_at_bonding_distance": "W has 6 C and 2 O", "dipole_D": 5.37, "structure_Å": "W -0.309 -0.105 -0.282; Si 1.857 2.331 -1.142; O 0.574 -0.797 -1.625; O -1.657 0.810 -0.910; C -2.451 -2.631 -0.194; C 0.629 -3.383 0.117; C -3.099 -0.197 1.726; C 1.918 -1.355 2.236; C -0.362 0.596 3.249; C 2.547 3.968 -0.501; C 3.276 1.236 -1.707; C 0.679 2.678 -2.563; C -1.452 -1.901 0.652; C -0.064 -2.263 0.823; C -1.750 -0.822 1.561; C 0.502 -1.357 1.752; C -0.540 -0.461 2.207; C 0.985 1.482 0.316; H -1.983 -3.067 -1.089; H -2.906 -3.458 0.379; H -3.261 -1.966 -0.525; H 0.354 -4.353 0.565; H 1.721 -3.282 0.178; H 0.363 -3.411 -0.950; H -3.800 -0.904 2.201; H -3.054 0.702 2.354; H -3.520 0.100 0.753; H 2.233 -0.356 2.570; H 2.035 -2.035 3.098; H 2.618 -1.688 1.456; H -0.372 0.149 4.257; H -1.164 1.347 3.210; H 0.596 1.124 3.135; H 1.738 4.636 -0.164; H 3.109 4.495 -1.290; H 3.230 3.811 0.349; H 4.003 1.074 -0.893; H 2.902 0.255 -2.038; H 3.818 1.698 -2.548; H -0.214 3.224 -2.220; H 0.335 1.745 -3.033; H 1.179 3.289 -3.332; H 1.775 1.147 1.012; H 0.367 2.224 0.855"}}}, "run_times": ["r²SCAN single point on a molecule, to choose its spin, in VASP (44 atoms): 89 s on 16 vCPUs (AMD EPYC).", "rev-vdW-DF2 relaxation of a crystal and its cell in VASP (176 atoms): 1,782 s on 16 vCPUs (AMD EPYC).", "single points on a crystal, up to r²SCAN+rVV10, in VASP (176 atoms): 789 s on 16 vCPUs (AMD EPYC).", "single points on a crystal, up to PBE0, in VASP (176 atoms): 2,150 s on 16 vCPUs (AMD EPYC).", "rev-vdW-DF2 single point on a molecule in its crystal's shape, in VASP (44 atoms): 155 s on 16 vCPUs (AMD EPYC).", "a search of a molecule's shapes, with the learned potential OrbMol-v2 (44 atoms): 160 s on 8 vCPUs (AMD EPYC).", "rev-vdW-DF2 relaxation of a molecule in VASP, 3 runs (44 atoms): 1,347 to 2,124 s each on 16 vCPUs (AMD EPYC).", "single points on a molecule, up to r²SCAN+rVV10, in VASP (44 atoms): 816 s on 16 vCPUs (Intel Xeon).", "single points on a molecule, up to PBE0, in VASP (44 atoms): 255 s on 16 vCPUs (AMD EPYC)."]}